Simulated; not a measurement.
{"material": "amorphous Al₃O₃N", "defect": "N in place of O", "method": "These results are calculated by density functional theory, in the hybrid HSE06 unless a key names another functional. The film is modelled by 6 periodic cells, with no surface, which were chosen from 12 for a low energy and a wide gap. First the learned potential PET-MAD-S 1.6 quenched them from the melt at about 60 K/ps, with springs to keep hot anions from pairing. r²SCAN then aged each by keeping whichever of over 100 local disturbances lowered it, and r²SCAN+rVV10 relaxed it to zero stress. Plain r²SCAN then relaxed its atoms once more. Each site is a random O atom of a cell. The film only relaxes about the defect, and isn't melted or annealed with it, so an impurity that was there during growth may be bonded otherwise. Our plane-wave PAW DFT code relaxed each charge at fixed volume and spin, first in r²SCAN (500 eV) from distorted starts and from the neighbouring charges' structures, and then in HSE06 (450 eV) from the best of those, at the k-point (¼, ¼, ¼), with Γ too for the band edges. Spin–orbit coupling and zero-point motion are left out. Charged cells have Kumagai and Oba's correction, and vertical levels that of Gake et al., both in our own code, with the film's dielectric constants from perturbation theory in r²SCAN, at Γ in one to three of its cells.", "known_error": "In our tests, mostly on vacancies, H and main-group guests in oxides and nitrides, a site's thermodynamic level in HSE06 moved by 0.05 eV in VASP at the same structures (root mean square), by 0.2 in a cell four times as large, and by 0.2 with 60% more starts, which moved a mean of six sites by 0.1. Most hardly moved, and a few by 1 eV or more. Those starts moved HSE06's vertical levels by 0.4 eV, and formation energies in both HSE06 and r²SCAN by 0.2, apart from two sites in Si₃N₄. Where we compared them, HSE06's gaps of such cells lay from about 1.5 eV under measured ones (SiO₂ and AlN) to about 1 over (Nb₂O₅), so whether a level near an edge is in a real film's gap isn't settled.", "check_against_measurements": "We found no measured level of an identified defect in an amorphous nitride. In HSE06, eleven vertical levels in amorphous oxides were 0.9 eV from measured absorption, photoemission and detrapping energies (root mean square), which misses our bar of 0.6, though an absorption also has the attraction that these leave out. The error in a change was 1.2 eV, against 2.1 for predicting none. HSE06's thermodynamic levels in two silicate glasses failed against redox potentials in melts: under 80% of pairs were in order, and changes were worse than predicting none. A melt compensates each charge and these cells don't, and the errors follow the defect's charge, by about 1 eV for each unit.", "definitions": "A level is the Fermi level at which two relaxed charges are equal in energy, whatever barrier lies between them. A vertical level keeps the atoms of its first charge, and has no attraction between electron and hole. Each method's edges are its own highest filled and lowest empty levels of the same cell with nothing added. They can be tail states, and they and the film's own traps can lie on the miscoordinated atoms that a fast quench leaves. U is the level at which a charge gains an electron less that at which it loses one. It is given only at sites where every carrier is on or beside the defect, so its mean needn't be the difference of the mean levels. A carrier counts as spread if under about half of it lies in a sphere of 15 atoms' volume. So small a cell can't hold a shallow, hydrogen-like state. A state with no unpaired electron is spin-restricted. Each method has its own state of each charge, which is the lowest that it found, except that one with a spread carrier has to be 0.7 eV lower to count, and one with a carrier trapped elsewhere 0.5 eV. Charges that weren't tried can be lower, as the film itself can trap further carriers. A bond is any contact within 0.45 Å of the covalent radii's sum that no third atom bridges at over 80°. Formation energies have the Fermi level at the method's own valence edge, and exchange atoms with N₂ molecules and O₂ molecules. They leave out what the glass itself gained, where undoing the defect shows a gain. An atom's spin or share is that in its Voronoi cell.", "charges_tried": ["+1", "0", "−1"], "site": "2 of 6", "place_angstrom": [10.7, 7.27, 2.91], "bonds_of_the_O_that_was_there_in_r2scan": "Al at 1.72, Al at 1.79, Al at 1.84 Å", "the_host_cells_atoms_by_number_of_bonds_in_r2scan": {"Al": {"4": 33, "5": 14, "6": 1}, "N": {"4": 16}, "O": {"2": 1, "3": 46, "4": 1}}, "structure_before_relaxing_made_from_the_r2scan_host": {"lattice_angstrom": [[10.83, -0.021, -0.147], [-0.018, 10.621, 0.015], [-0.146, 0.015, 10.441]], "positions_angstrom": {"Al1": [10.69, 5.09, 6.1], "Al2": [5.33, 10.4, 3.78], "Al3": [3.83, 0.73, 1.38], "Al4": [0.95, 2.64, 6.53], "Al5": [10.08, 8.61, 6.7], "Al6": [8.13, 3.46, 7.27], "Al7": [7.91, 5.09, 4.01], "Al8": [6.47, 2.72, 2.48], "Al9": [2.58, 6.71, 5.22], "Al10": [0.28, -0.1, 8.35], "Al11": [0.52, 5.83, 0.44], "Al12": [1.4, 1.16, 0.45], "Al13": [2.4, 9.8, 6.02], "Al14": [5.52, 9.74, 6.76], "Al15": [6.26, 5.84, 8.37], "Al16": [10.57, 10.01, 4.4], "Al17": [7.61, 9.39, 5.25], "Al18": [5.13, 4.28, 5.08], "Al19": [6.81, 8.02, 2.64], "Al20": [9.78, 3.62, 1.84], "Al21": [5.9, 6.08, 0.78], "Al22": [2.0, 3.89, 9.03], "Al23": [5.61, 6.8, 5.37], "Al24": [7.56, 3.8, 10.16], "Al25": [9.07, 10.27, 0.11], "Al26": [6.55, 1.73, 5.51], "Al27": [9.34, 2.59, 4.32], "Al28": [3.84, 0.28, 8.81], "Al29": [3.45, 6.28, -0.08], "Al30": [4.07, 6.45, 3.14], "Al31": [4.03, 7.61, 7.81], "Al32": [8.48, 0.0, 2.88], "Al33": [1.47, 7.63, 7.89], "Al34": [8.14, 0.36, 7.85], "Al35": [9.42, 7.2, 4.07], "Al36": [9.36, 6.21, 8.26], "Al37": [2.45, 9.14, 3.05], "Al38": [1.61, 2.55, 3.37], "Al39": [6.6, 0.96, -0.03], "Al40": [2.16, 9.0, 0.1], "Al41": [8.26, 7.08, 0.03], "Al42": [3.68, 1.49, 5.9], "Al43": [1.11, 5.94, 3.24], "Al44": [5.14, 3.01, 8.13], "Al45": [5.31, 8.86, -0.07], "Al46": [10.78, 8.47, 1.59], "Al47": [10.2, 2.21, 9.25], "Al48": [3.98, 3.88, 2.24], "N49": [4.31, 5.56, 1.53], "N50": [4.08, 5.74, 4.91], "N51": [10.48, 0.5, 9.99], "N52": [4.77, 9.23, 8.45], "N53": [2.74, 0.24, 10.27], "N54": [6.61, 7.81, 0.82], "N55": [2.71, 8.03, 6.5], "N56": [2.49, 7.31, 3.38], "N57": [9.31, 8.7, 5.09], "N58": [7.06, 0.17, 6.4], "N59": [6.74, 4.03, 8.42], "N60": [4.36, 10.44, 5.41], "N61": [8.26, 3.55, 3.0], "N62": [5.06, 2.73, 6.18], "N63": [-0.16, 6.99, 7.38], "N64": [7.04, 9.61, 3.5], "O65": [1.22, 4.16, 7.43], "O66": [0.57, 9.86, 6.54], "O67": [7.95, 6.73, 3.15], "O68": [5.43, 3.91, 3.37], "O69": [5.04, 6.16, 9.61], "O70": [2.9, 0.61, 7.28], "O71": [1.05, 7.47, 0.61], "O72": [1.55, 9.93, 4.37], "O73": [9.31, 0.78, 4.34], "O74": [8.66, 2.04, 8.21], "O75": [3.65, 3.57, 8.73], "O76": [5.44, 7.45, 3.58], "O77": [5.31, 1.39, 8.89], "O78": [1.87, 5.15, 10.28], "O79": [1.11, 5.73, 5.05], "O80": [7.54, -0.07, 9.43], "O81": [1.16, 2.73, -0.46], "O82": [10.95, 5.01, 1.82], "O83": [4.59, 2.29, 1.76], "O84": [6.26, 1.41, 3.76], "O85": [10.7, 2.56, 2.94], "O86": [9.31, 8.52, 0.47], "O87": [3.93, 10.11, 2.73], "O88": [5.23, 6.51, 7.14], "O89": [6.66, 5.3, 5.25], "O90": [7.48, 5.35, 0.52], "O91": [7.72, 6.85, 8.64], "O92": [2.14, 1.5, 2.04], "O93": [9.98, 9.72, 2.68], "O94": [10.52, 3.32, 5.43], "O95": [9.37, 5.64, 4.89], "O96": [2.41, 4.09, 3.03], "O97": [6.35, 8.34, 5.93], "O98": [9.41, 3.28, 0.08], "O99": [9.66, 6.06, 9.97], "O100": [9.35, 4.68, 7.42], "O101": [9.41, 9.77, 7.85], "O102": [1.44, 9.54, 1.67], "O103": [2.12, 2.13, 5.17], "O104": [2.76, 6.8, 8.72], "O105": [6.78, 2.63, 0.64], "O106": [5.39, 10.5, 0.67], "O107": [8.13, 0.56, 1.3], "O108": [7.92, 2.83, 5.64], "O109": [3.71, 8.1, 0.36], "O110": [0.3, 1.59, 7.77], "O111": [1.25, 9.09, 8.89], "N112": [10.7, 7.27, 2.91]}}, "gap_in_hse06_ev": 4.77, "gap_in_r2scan_ev": 3.84, "levels": [{"charges": "+1/0", "above_valence_edge_in_hse06_ev": 2.15, "below_conduction_edge_in_hse06_ev": 2.62, "above_valence_edge_in_r2scan_ev": 1.24}, {"charges": "0/−1", "above_valence_edge_in_hse06_ev": 1.75, "below_conduction_edge_in_hse06_ev": 3.02, "above_valence_edge_in_r2scan_ev": 1.21}, {"charges": "+1/−1", "above_valence_edge_in_hse06_ev": 1.95, "below_conduction_edge_in_hse06_ev": 2.82, "above_valence_edge_in_r2scan_ev": 1.22}], "vertical_levels": [{"from_charge": "0", "to_charge": "+1", "above_valence_edge_in_hse06_ev": -0.33, "below_conduction_edge_in_hse06_ev": 5.09, "notes_on_hse06": ["Here it lies within the valence band."]}, {"from_charge": "0", "to_charge": "−1", "above_valence_edge_in_hse06_ev": 3.68, "below_conduction_edge_in_hse06_ev": 1.08}], "u_by_charge_in_hse06_ev": {"0": -0.4}, "states_in_hse06": [{"charge": "+1", "unpaired_electrons": 0, "carriers": "on or beside the defect", "lowest_of_the_charges_tried_at_fermi_levels": "below 1.95 eV", "formation_energy_in_hse06_ev": 3.22, "formation_energy_in_r2scan_ev": 4.06, "correction_included_in_hse06_ev": 0.17, "bonds_of_the_added_N": "N at 1.54, Al at 1.88, Al at 1.90, Al at 2.01 Å", "new_bonds_between_anions": ["N56–N112 at 1.54 Å"], "unpaired_electrons_tried_in_either_method": [0, 2], "starts": {"HSE06": 1, "r²SCAN": 15}, "largest_force_ev_per_angstrom": 0.017, "relaxed_positions_of_atoms_that_moved_over_0.15_angstrom": {"Al3": [4.12, 0.82, 1.08], "Al7": [8.01, 5.25, 3.99], "Al8": [6.61, 2.85, 2.58], "Al9": [2.47, 6.62, 5.28], "Al30": [3.86, 6.67, 3.06], "Al35": [9.73, 7.25, 4.08], "Al37": [2.26, 10.39, 2.88], "Al38": [1.51, 2.57, 3.52], "Al39": [6.79, 0.93, 0.01], "Al43": [1.12, 5.46, 3.38], "Al46": [10.95, 8.44, 1.66], "Al48": [3.88, 3.97, 2.13], "N49": [4.22, 5.69, 1.53], "N50": [4.02, 5.83, 4.77], "N56": [2.04, 7.1, 3.49], "O65": [1.1, 4.14, 7.58], "O67": [8.19, 6.88, 3.11], "O68": [5.28, 3.81, 3.27], "O72": [1.55, 10.16, 4.42], "O76": [5.37, 7.55, 3.46], "O79": [1.16, 5.42, 5.21], "O83": [4.17, 2.5, 1.33], "O85": [10.64, 2.72, 3.05], "O87": [3.99, 10.5, 2.65], "O89": [6.6, 5.38, 5.04], "O92": [1.83, 1.38, 2.26], "O94": [10.44, 3.26, 5.56], "N112": [11.37, 7.35, 3.16]}}, {"charge": "0", "unpaired_electrons": 1, "carriers": "on or beside the defect", "formation_energy_in_hse06_ev": 5.37, "formation_energy_in_r2scan_ev": 5.3, "bonds_of_the_added_N": "Al at 1.81, Al at 1.87, Al at 1.89 Å", "atoms_with_most_spin": [{"atom": "N112", "spin": 0.81}], "unpaired_electrons_tried_in_either_method": [1], "starts": {"HSE06": 1, "r²SCAN": 17}, "largest_force_ev_per_angstrom": 0.013, "relaxed_positions_of_atoms_that_moved_over_0.15_angstrom": {"Al43": [1.18, 5.79, 3.26]}}, {"charge": "−1", "unpaired_electrons": 0, "lowest_of_the_charges_tried_at_fermi_levels": "above 1.95 eV", "formation_energy_in_hse06_ev": 7.12, "formation_energy_in_r2scan_ev": 6.51, "correction_included_in_hse06_ev": 0.14, "bonds_of_the_added_N": "Al at 1.78, Al at 1.82, Al at 1.83, Al at 1.91 Å", "unpaired_electrons_tried_in_either_method": [0], "starts": {"HSE06": 1, "r²SCAN": 8}, "largest_force_ev_per_angstrom": 0.019, "relaxed_positions_of_atoms_that_moved_over_0.15_angstrom": {"Al11": [0.42, 5.6, 0.53], "Al16": [10.66, 9.33, 3.88], "Al21": [5.76, 6.19, 0.65], "Al25": [9.11, 10.29, 0.26], "Al29": [2.94, 6.49, 0.22], "Al31": [4.11, 7.45, 8.04], "Al40": [2.34, 9.25, 0.1], "Al43": [1.0, 6.19, 3.3], "Al46": [10.84, 8.37, 1.42], "N55": [2.85, 7.94, 6.59], "O66": [0.82, 9.59, 6.85], "O69": [5.12, 6.48, 9.45], "O71": [1.23, 7.12, 0.86], "O73": [8.92, 0.84, 4.34], "O78": [1.76, 5.03, 10.28], "O82": [10.84, 5.03, 2.0], "O90": [7.36, 5.41, 0.45], "O93": [9.91, 9.95, 2.39], "O104": [2.66, 6.87, 8.89], "O111": [1.15, 9.02, 9.17], "N112": [10.69, 7.61, 3.07]}}]}